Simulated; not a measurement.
{"fragment": "CCHCHCHCCH2CH2CO", "formula": "C8H7O", "face": "Rh(111)", "about": "Part of a network of reactions for the thermal atomic layer deposition of Rh on itself. The slab was cut from the crystal at rev-vdW-DF2's lattice (a = 3.811 Å), and is 6.6 Å thick, with its lowest 50% of atoms held. In rev-vdW-DF2's tests of this slab with Cl, CO and an adatom, a finer k-mesh than the energies' moved an energy of adsorption by up to 0.01 eV (0.6%), a wider cell (where the site was the same) by 0.04 eV (2.1%), and more held layers by 0.06 eV (3.0%), where the percentages are of those energies' mean size. The clean slab has no moment in rev-vdW-DF2, but r²SCAN+rVV10 has a magnetic state that is 3 meV an atom lower, which isn't used.", "method": "Plane-wave PAW DFT. rev-vdW-DF2 made the structures and vibrations, from starts that learned potentials proposed, and r²SCAN+rVV10, optB88-vdW and RPBE are single points on those structures. optB88-vdW is close kin to rev-vdW-DF2, so their agreement shows little, and RPBE has no dispersion, so it binds large fragments too weakly. A star marks what is adsorbed. Each fragment is alone in its cell on a clean face, where a film that grows is crowded and rough. Energies are electronic, with no zero-point energy unless they say so. The slab is Rh64, with its lowest 32 atoms held, in a cell of 1.01 nm² by 22.5 Å, with a dipole correction. Its k-mesh is 2×2 shifted for structures and 3×3 shifted for energies, which are extrapolated from a Gaussian smearing of 0.2 eV. Each energy had a search for lower electronic states. rev-vdW-DF2's also tested for a magnet, and the other methods have spin only where it found one. Free molecules and solids were relaxed in rev-vdW-DF2 too, in cells and meshes of their own, and each method has one cutoff for them and the slab. Atoms count as bonded within 1.22 times the sum of their covalent radii plus 0.1 Å, and hollows of different stacking aren't told apart. Wavenumbers are with the slab held still, so by the reduced mass the stretch of a bond to one of its atoms is too low, by up to about half where that atom is much the lighter.", "search": "The learned potential PET-MAD relaxed 112 starts, which were made by docking it at random sites. It then tried 96 changes to the lowest. Another learned potential relaxed 144 more starts. DFT relaxed 5 of the proposed structures.", "known_errors": ["Against 9 binding energies of H, O and small molecules on Ru, Rh and Ir, derived from measurements, the mean absolute error was 0.33 eV (29% of the mean size) in rev-vdW-DF2, 0.49 (43%) in r²SCAN+rVV10, 0.33 (29%) in optB88-vdW and 0.29 (25%) in RPBE. In rev-vdW-DF2, all of them were too strong. RPBE's error is mostly that of NH₃ and two alkanes, which it binds too weakly or not at all. In rev-vdW-DF2, 7 differences between them of over 0.2 eV (0.61 on average) were 25% off, and 100% had the right sign. So rev-vdW-DF2 missed our pass mark (0.2 eV and 25%, with differences under 50% off and 85% right in sign). Trends between faces are barely tested. No measured case had a halogen, a precursor or a large ligand, or was on Mo or a compound.", "A random 75 early fragments were searched again, about three times as hard and from another seed. In rev-vdW-DF2 that found a state over 0.1 eV lower (3% of a mean formation energy) in 6 of them, by at most 0.8 eV. The larger ones among them had had about 50 to 65 starts on PET-MAD, where later ones have 112."], "first_starts_that_became_something_else_on_PET-MAD": {"CCHCHCHCCH2CHCO* + H*": 6, "cyclo[C(O)CH(CHC)CHCCH2CH2]*": 3, "cyclo[CCH(CHCCH2CH2CO)CH]*": 2, "cyclo[C(CH2CH2CO)CCHCHCH]*": 2, "others": 6}, "formation_energy_eV": {"reaction": "8 CH4(g) + H2O(g) → CCHCHCHCCH2CH2CO* + 13.5 H2(g)", "rev-vdW-DF2": 6.89, "r²SCAN+rVV10": 7.58, "optB88-vdW": 6.98, "RPBE": 10.17, "range": "3.28 eV, 41% of their mean size (0.69 eV without RPBE)", "signs": "agree"}, "in_rev-vdW-DF2": {"bonded": "C to 3 Rh; C to 1 Rh (×4); C to 2 Rh; O to 1 Rh", "bonds_to_the_slab_Å": {"C1–Rh(s)": [1.97, 1.97, 2.05], "C2–Rh(s)": [2.16], "C4–Rh(s)": [2.3], "C6–Rh(s)": [2.12], "C8–Rh(s)": [2.06, 2.09], "C15–Rh(s)": [1.93], "O16–Rh(s)": [2.17]}, "own_bonds_Å": {"C1–C2": 1.43, "C2–C4": 1.46, "C4–C6": 1.43, "C6–C8": 1.47, "C8–C9": 1.53, "C9–C12": 1.53, "C12–C15": 1.5, "C15–O16": 1.25}, "bader_charge_e": -0.71, "bader_charges_e": {"C1": -0.34, "C2": -0.06, "C4": -0.07, "C6": -0.07, "C8": -0.17, "C9": 0.05, "C12": 0.04, "C15": 0.71, "O16": -1.06}, "work_function_eV": {"clean": 5.43, "with_it": 4.36}, "d_band_centre_of_the_bonded_atoms_when_clean_eV": -1.77, "largest_move_of_a_slab_atom_Å": 0.23, "wavenumbers_cm-1": "94 131 156 183 197 261 290 322 348 368 406 450 468 508 535 564 576 592 747 780 793 812 893 908 926 940 1018 1036 1084 1131 1140 1154 1213 1265 1302 1311 1330 1372 1394 1398 1441 2889 2915 2926 2974 2977 3036 3058", "poses_and_their_eV_above_it_on_the_structures_mesh": [["C to 3 Rh; C to 1 Rh (×4); C to 2 Rh; O to 1 Rh", 0.0], ["C to 3 Rh; C to 1 Rh (×3); C to 2 Rh (×2); O to 1 Rh", 0.01], ["C to 3 Rh; C to 1 Rh (×3); C to 2 Rh (×2); O to 1 Rh", 0.04], ["C to 3 Rh; C to 1 Rh (×4); C to 2 Rh; O to 1 Rh", 0.09], ["C to 3 Rh; C to 1 Rh (×3); C to 2 Rh (×2); O to 1 Rh", 0.18]], "structure_Å": "C1 0.00 0.00 1.29; C2 -1.14 -0.31 2.09; H3 -1.19 -1.21 2.71; C4 -2.22 0.67 2.24; H5 -3.11 0.32 2.76; C6 -2.06 2.09 2.10; H7 -2.79 2.71 2.64; C8 -0.78 2.73 1.76; C9 -0.11 3.30 3.01; H10 -0.66 4.23 3.27; H11 -0.30 2.59 3.84; C12 1.39 3.59 3.00; H13 1.94 2.63 2.87; H14 1.69 4.04 3.96; C15 1.82 4.49 1.88; O16 2.41 5.58 2.10; Rh(s) -1.35 -0.83 0.00; Rh(s) 0.08 1.64 0.20; Rh(s) 1.40 -0.80 0.15; Rh(s) -2.72 1.51 0.16; Rh(s) -1.28 3.88 0.13; Rh(s) 1.45 3.92 0.07; Rh(s) 2.75 6.21 0.06"}, "run_times": ["a search for a fragment's poses with the learned potential PET-MAD (80 atoms): 708 s on 16 vCPUs (Intel Xeon).", "relaxations with a learned potential, and not DFT (80 atoms): 20 s on one shared H100.", "rev-vdW-DF2 relaxation of a slab, 6 runs (64 to 80 atoms): 27 to 77 s each on 16 vCPUs (AMD EPYC).", "rev-vdW-DF2 single point on a slab, with a search for lower electronic states, 4 runs (64 to 80 atoms): 21 to 254 s each on 16 vCPUs (AMD EPYC).", "r²SCAN+rVV10 single point on a slab, with a search for lower electronic states, 2 runs (64 to 80 atoms): 103 to 591 s each on 16 vCPUs (AMD EPYC, Intel Xeon).", "optB88-vdW single point on a slab, with a search for lower electronic states, 2 runs (64 to 80 atoms): 43 to 55 s each on 16 vCPUs (AMD EPYC).", "RPBE single point on a slab, with a search for lower electronic states, 2 runs (64 to 80 atoms): 26 to 149 s each on 16 vCPUs (AMD EPYC, Intel Xeon).", "rev-vdW-DF2 force constants of an adsorbate by finite differences in the DFT code, 3 runs (80 atoms): 380 to 1,497 s each on 16 vCPUs (AMD EPYC, Intel Xeon)."]}